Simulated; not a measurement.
{"formula": "CuMgPdO4", "space_group": "Imma", "property": "altermagnetism and spin splitting", "method": {"name": "r²SCAN+U (U = 3 eV on Cu)", "program": "dft", "known_error": "Its classing of a given order agreed with a second analysis for all 137 antiferromagnets in our tests, so it is as sure as the calculated order and structure."}, "notes": ["These values belong to the calculated collinear order, which may well not be the real one, and another order would have others.", "In the calculated order, spins are opposed in half of the Cu–Cu pairs at 2.88 Å. The real crystal's pattern can be another.", "The remaining notes are on the crystal's structure and ground state.", "In our tests on ten oxides and oxychlorides of divalent Cu, the gap in r²SCAN with a U missed measured ones by 0.4 eV on average, and was from 1.0 too narrow to 0.4 too wide.", "r²SCAN+U can choose the wrong magnetic order, or give one to a crystal that really has none.", "Where Cu is beyond divalent, the gap and the moments can be false: r²SCAN with a U gave both to LaCuO₃, whose films are paramagnetic metals (Wang et al., arXiv:2504.07369, 2025)."], "values": {"is_altermagnet": false, "largest_spin_moment_within_a_sphere_μB": 0.7, "best_other_order_less_best_altermagnet_meV_per_magnetic_atom": -11}, "structure": {"cell": {"a": 5.764, "b": 5.964, "c": 8.981}, "sites": [["Cu", "4c", 0.25, 0.25, 0.25], ["Mg", "4e", 0, 0.25, 0.6542], ["Pd", "4a", 0, 0, 0], ["O", "8h", 0, 0.0267, 0.2232], ["O", "8i", 0.2308, 0.25, 0.9841]], "relaxed_in": "r²SCAN+U (U = 3 eV on Cu)", "starting_structure": "a calculated one from the Alexandria database"}, "ground_state": {"method": "r²SCAN+U", "program": "dft", "energy_above_hull_meV_per_atom": 23, "magnetic_order": "antiferromagnetic"}, "notes_on_the_results": {"notes": ["It isn't an altermagnet, since a translation takes one spin's atoms to the other's, which makes the two spins' bands the same at every k-point. Of the orders that were searched, the best altermagnet lies 11 meV per Cu higher. That compares the best order of each sort on the structure and k-points of the search's rougher runs, and so leaves out what each gains by relaxing."]}}